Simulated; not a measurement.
{"formula": "Tl2Te3", "space_group": "Cc", "property": "relaxed structure and ground state", "method": {"name": "PBEsol", "program": "VASP 6.6.1", "in_general": "The crystal is relaxed with density functional theory in VASP, a plane-wave PAW code, using PBEsol, a GGA functional, with spin. DFT starts from a learned potential's guess (PET-MAD or PET-OMat) where that lies near the starting structure, and from the starting structure too where the guess goes far. A few collinear magnetic orders are tried wherever a moment survives, and the relaxation keeps the starting symmetry unless such an order lowers it. All this is at 0 K, for perfectly ordered crystals, without zero-point energy, spin–orbit coupling, a Hubbard U or long-range dispersion forces. VASP gives the energies, forces and stresses, and our own optimiser moves the atoms and the cell, with the stress corrected for the finite cutoff.", "caveats": ["Spin–orbit coupling, which is left out, may narrow or close this gap. In our tests on 202 insulators with thallium, pooled over methods from PBE and r²SCAN to hybrids and G₀W₀, it took 0.15 eV off the gap in the median, and up to 1.0."]}, "structure": {"cell": {"a": 11.761, "b": 6.635, "c": 10.121, "beta": 122.32}, "sites": [["Tl", "4a", 0, 0.0076, 0], ["Tl", "4a", 0.0738, 0.4194, 0.7425], ["Te", "4a", 0.2651, 0.2327, 0.5203], ["Te", "4a", 0.283, 0.3451, 0.1402], ["Te", "4a", 0.3265, 0.0505, 0.8097]], "relaxed_in": "PBEsol", "starting_structure": "a calculated one from the Materials Project", "before_relaxation": {"space_group": "Cc", "cell": {"a": 12.097, "b": 6.817, "c": 10.457, "beta": 122.33}, "sites": [["Tl", "4a", 0, 0.005, 0], ["Tl", "4a", 0.0784, 0.4161, 0.7489], ["Te", "4a", 0.2714, 0.2302, 0.5261], ["Te", "4a", 0.2907, 0.3603, 0.1401], ["Te", "4a", 0.3293, 0.0441, 0.7971]]}}, "values": {"volume_Å3_per_atom": 33.37, "density_g_per_cm3": 7.88, "formation_energy_eV_per_atom": -0.116, "band_gap_eV": 0.17, "least_direct_gap_eV": 0.51, "magnetic_order": "none"}, "notes_on_the_results": {"notes": ["Relaxed Tl₂Te₃: space group Cc, 10 atoms in the primitive cell, 33.37 Å³ per atom, 7.88 g/cm³", "Neighbours: Tl1 has 7 Te at 3.28 to 3.68 Å and 1 Tl at 3.54 Å [1 more Te at 4.08 Å]. Tl2 has 8 Te at 3.40 to 3.75 Å and 1 Tl at 3.54 Å [1 more Te at 4.13 Å]. Te1 has 3 Te (1 at 2.88, 1 at 3.02 and 1 at 3.20 Å) and 4 Tl at 3.35 to 3.72 Å. Te2 has 2 Te at 3.02 and 3.03 Å and 6 Tl at 3.28 to 3.68 Å. Te3 has 3 Te (1 at 2.88, 1 at 3.03 and 1 at 3.20 Å) and 5 Tl at 3.43 to 3.75 Å.", "DFT ends in this structure from the starting structure. From a learned potential's guess it ends instead in another form, with space group Immm and 32.68 Å³ per atom, which is 31 meV per atom lower.", "Written out, that form is {\"group\": \"Immm\", \"cell\": {\"a\": 4.267, \"b\": 8.182, \"c\": 9.36}, \"sites\": [[\"Tl\", \"4i\", 0, 0, 0.2945], [\"Te\", \"2b\", 0, 0.5, 0.5], [\"Te\", \"4g\", 0, 0.2645, 0]]}", "Neighbours in that form: Tl has 8 Te (4 at 3.46, 2 at 3.49 and 2 at 3.50 Å). Te1 has 4 Te at 3.04 Å and 4 Tl at 3.49 Å. Te2 has 2 Te at 3.04 Å (89° apart) and 6 Tl (4 at 3.46 and 2 at 3.50 Å). The shortest Tl–Tl distance is 3.85 Å.", "What follows is of the first structure, and not of that form.", "Formation energy: −0.116 eV per atom, from hcp Tl (space group P6_3/mmc) and trigonal Te (space group P3_121).", "Magnetism: no moments survive from a start with parallel spins.", "Band gap (PBEsol): 0.17 eV, indirect, from a point near k = (0.46, 0, −0.61) to a point near k = (0, 0.43, 0). The least direct gap is 0.51 eV, at a point near k = (0.17, 0.54, −0.04). Spin–orbit coupling, which is left out, may narrow or close this gap. In our tests on 202 insulators with thallium, pooled over methods from PBE and r²SCAN to hybrids and G₀W₀, it took 0.15 eV off the gap in the median, and up to 1.0. Here k is in the reciprocal axes of the conventional cell."]}, "run_times": {"this_calculation": ["VASP, PBEsol single point, 2 runs (10 atoms, spin-polarised, light settings): 39 s (12 k-points) and 44 s (15 k-points) on 16 vCPUs (Intel Xeon).", "The learned potential PET-OMat, finite-difference Hessian to precondition DFT's relaxation, 7 runs (10 atoms): 7 to 9 s each on 4 vCPUs (Intel Xeon), summing to 59 s.", "VASP, PBEsol relaxation, 7 runs (10 atoms): from 1.8 min (12 k-points, 7 steps) to 14 min (36 k-points, 20 steps) on 16 vCPUs, summing to 43 min.", "VASP, PBEsol single point with band energies (10 atoms, 60 k-points, bands at 248 k-points): 4.0 min on 16 vCPUs (Intel Xeon).", "Together these used 13 vCPU-hours."]}}